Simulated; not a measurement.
{"formula": "Y2MgZn16", "space_group": "R3m", "property": "electric field gradients and quadrupole couplings", "method": {"name": "r²SCAN", "program": "dft", "known_error": "In our tests on 74 crystals, 83 quadrupole couplings of various elements lay typically 10% from the measured ones, and within 25% four times in five, though small ones can be far off."}, "notes": ["The gradients are for atoms at rest. Vzz is the tensor's principal value of largest size. A coupling is the size of eQVzz/h, for the isotope's tabulated quadrupole moment Q (Stone, IAEA, INDC(NDS)-0833, 2021). A site's number counts its element's sites in the structure's order."], "caution": "Some of these results are doubtful; see the notes after them.", "structure": {"cell": {"a": 8.909, "c": 13.048}, "sites": [["Y", "3a", 0, 0, 0], ["Y", "3a", 0, 0, 0.3218], ["Mg", "3a", 0, 0, 0.5677], ["Zn", "3a", 0, 0, 0.7717], ["Zn", "9b", 0.1625, 0.8375, 0.1468], ["Zn", "9b", 0.1684, 0.8316, 0.4945], ["Zn", "9b", 0.1716, 0.8284, 0.8412], ["Zn", "18c", 0.0001, 0.2972, 0.6614]], "relaxed_in": "r²SCAN", "starting_structure": "a calculated one from the Alexandria database"}, "values": {"sites": {"Y1": {"Vzz_1e21_V_per_m2": -0.88, "asymmetry": 0.0}, "Y2": {"Vzz_1e21_V_per_m2": 0.51, "asymmetry": 0.0}, "Mg": {"Vzz_1e21_V_per_m2": -0.57, "asymmetry": 0.0, "isotope": "25Mg", "quadrupole_coupling_size_MHz": 2.73, "highest_NQR_line_MHz": 0.819}, "Zn1": {"Vzz_1e21_V_per_m2": -1.24, "asymmetry": 0.0, "Vzz_axis": "along c (towards a neighbouring Mg)", "isotope": "67Zn", "quadrupole_coupling_size_MHz": 3.65, "highest_NQR_line_MHz": 1.1}, "Zn2": {"Vzz_1e21_V_per_m2": 1.4, "asymmetry": 0.23, "Vzz_axis": "at 86° to its shortest bond (to Zn)", "isotope": "67Zn", "quadrupole_coupling_size_MHz": 4.13, "highest_NQR_line_MHz": 1.23}, "Zn3": {"Vzz_1e21_V_per_m2": -0.89, "asymmetry": 0.8, "Vzz_axis": "at 41° to its shortest bond (to Zn)", "isotope": "67Zn", "quadrupole_coupling_size_MHz": 2.62, "highest_NQR_line_MHz": 0.715}, "Zn4": {"Vzz_1e21_V_per_m2": 1.46, "asymmetry": 0.11, "Vzz_axis": "at 87° to its shortest bond (to Zn)", "isotope": "67Zn", "quadrupole_coupling_size_MHz": 4.3, "highest_NQR_line_MHz": 1.29}, "Zn5": {"Vzz_1e21_V_per_m2": -2.83, "asymmetry": 0.7, "Vzz_axis": "at 49° to its shortest bond (to Zn)", "isotope": "67Zn", "quadrupole_coupling_size_MHz": 8.35, "highest_NQR_line_MHz": 2.32}}}, "ground_state": {"method": "r²SCAN", "program": "dft", "energy_above_hull_meV_per_atom": 3, "magnetic_order": "none"}, "notes_on_the_results": {"notes": ["At Zn1, a coarser mesh of k-points changes the gradient by 15%.", "At Zn3, a coarser mesh of k-points changes the gradient by 11%.", "At Y1, Y2 and Mg, a coarser mesh of k-points may change the gradient by up to a quarter, or by 0.04 × 10²¹ V/m² where it is small."]}, "run_times": {"this_property": ["r²SCAN single point with electric field gradients, 2 runs (19 atoms): 31 s (400 k-points) and 58 s (686 k-points) on 16 vCPUs (AMD EPYC)."]}}